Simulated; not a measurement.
{"property": "segregation of a dopant, solute or vacancy to a planar fault", "host": "Ag", "host_structure": "fcc", "fault": "coherent twin boundary on (1 1 1)", "guest": "In on a site of Ag", "series": ["Guests on sites of Ag at the coherent twin boundary on (1 1 1) in fcc Ag"], "definition": "A segregation energy is that of the cell with the guest at a site, less that with it at the reference, 7.1 Å from the fault's middle. A negative one means that the fault binds the guest.", "method": "r²SCAN in VASP 6.6.1, with plane waves and PAW, in a fixed periodic cell of 168 sites, in which the faults lie 17 Å apart and the guest 10.1 Å from its images. The learned potential PET-MAD, which knows no charge, relaxed 12 starts, with the guest or its neighbours pushed off each site. r²SCAN relaxed every atom, from each ideal site, with no shake to break a start's symmetry. It took the PAW files Ag and In_d, and our own optimiser moved the atoms. Any Bader charges are critic2's, on VASP's grid, and any moments are within the PAW spheres. The plane waves had a cutoff of 350 eV, with Gaussian smearing of 0.2 eV, and energies are taken to zero width. It was relaxed on 4×4×1 k-points, and its energy is on 6×6×2. Each final structure was run with and without spin, on the coarser mesh, and the lower state kept. PBEsol and RPBE repeated the main sites as single points on r²SCAN's structures, at 350 and 350 eV. The structures were scaled by 0.987 for PBEsol and 1.026 for RPBE, which brings the pure host to that functional's own volume. There is no spin–orbit coupling, and no vibration or temperature. Neighbours are listed out to 3.54 Å, or to 1.22 times the nearest one's distance if that is more. The clean fault's and the perfect crystal's values are from smaller cells, with their own meshes and cutoffs.", "known_errors": "No segregation energy has been checked directly. The changes that they imply in an intrinsic fault's energy missed their check against four measured alloys of Cu and Ag, with 5 to 10% of solute: all fell, as measured, but the median error was 75% (8 mJ/m²), and the three of Cu fell too far. Wider or longer cells, or denser k-meshes, moved the energies of ten substitutional solutes in nonmagnetic elemental metals by 0.005 eV (5%) on average, and at most by 0.02. Larger cells weren't tried in compounds. A search with three times the starts and no symmetry changed one of 13 cases drawn at random, none of them an interstitial, by over 0.01 eV. That was Ni in TiN, by 0.06, which can leave its site in several directions. A metal's expansion is an estimate, corrected by the finer mesh's stress and a guessed stiffness, and can differ by 0.05 Å from its relaxed structure's. Any checks and tests that are quoted were made in another program, our DFT code, on like cells. On six nonmagnetic solutes in metals, the two programs' segregation energies differed on average by 0.005 eV (6%) in r²SCAN, and 0.006 (9%) in PBEsol and RPBE.", "segregation_energy_on_the_site_nearest_the_fault's_middle_eV": {"r2SCAN": -0.018, "PBEsol": -0.027, "RPBE": -0.014}, "agreement": "The methods agree on the sign. They span 0.013, or 66% of their mean size.", "sites": [{"height_ang": 0.0, "segregation_energy_eV": {"r2SCAN": -0.018, "PBEsol": -0.027, "RPBE": -0.014}, "r2SCAN": {"without_the_guest": {"stacking": "hexagonal", "neighbours_ang": "6 Ag at 2.904, 6 Ag at 2.909"}, "neighbours_ang": "6 Ag at 2.927, 6 Ag at 2.937", "move_off_the_site_ang": 0.0, "bader_charge_e": 0.5, "segregation_on_the_coarser_mesh_eV": -0.013}}, {"height_ang": -2.38, "segregation_energy_eV": {"r2SCAN": -0.004, "PBEsol": -0.013, "RPBE": -0.003}, "r2SCAN": {"without_the_guest": {"stacking": "cubic", "neighbours_ang": "9 Ag at 2.904, 3 Ag at 2.909"}, "neighbours_ang": "6 Ag at 2.926, 6 Ag at 2.935", "move_off_the_site_ang": 0.0, "bader_charge_e": 0.5, "segregation_on_the_coarser_mesh_eV": 0.0}}, {"height_ang": -4.75, "segregation_energy_eV": {"r2SCAN": 0.0}, "r2SCAN": {"without_the_guest": {"stacking": "cubic", "neighbours_ang": "12 Ag at 2.905"}, "neighbours_ang": "6 Ag at 2.926, 6 Ag at 2.936", "move_off_the_site_ang": 0.0, "bader_charge_e": 0.5, "segregation_on_the_coarser_mesh_eV": 0.003}}, {"height_ang": -7.12, "role": "the reference", "stands_at_eV": 0.0, "r2SCAN": {"without_the_guest": {"stacking": "cubic", "neighbours_ang": "12 Ag at 2.905"}, "neighbours_ang": "6 Ag at 2.927, 6 Ag at 2.936", "move_off_the_site_ang": 0.0, "bader_charge_e": 0.5}}], "clean_fault_r2SCAN": {"energy_mJ_per_m2": 9.3, "expansion_along_the_normal_ang": 0.01, "volume_for_each_site_ang3": 17.33}, "perfect_crystal_r2SCAN": {"space_group": "Fm-3m (225)", "unstrained_cell_to_which_the_indices_refer": {"a_ang": 4.106, "b_ang": 4.106, "c_ang": 4.106, "alpha": 90.0, "beta": 90.0, "gamma": 90.0}, "bulk_modulus_at_fixed_shape_and_sites_GPa": 103}, "structures_r2SCAN": {"about": "The atoms are those nearest the guest, in Å from it, with z along the fault's normal.", "cell_ang": [[8.711, -5.029, 0.0], [0.0, 10.058, 0.0], [0.0, 0.0, 33.229]], "at_a_height_of_0.0_ang": ["In 0.000 0.000 0.000", "Ag 1.465 2.534 0.000", "Ag 2.927 0.002 0.000", "Ag -1.462 -2.536 0.000", "Ag 1.462 -2.536 0.000", "Ag -2.927 0.002 0.000", "Ag -1.465 2.534 0.000", "Ag 1.464 0.845 -2.402", "Ag 1.464 0.845 2.402", "Ag 0.000 -1.690 -2.402", "Ag 0.000 -1.690 2.402", "Ag -1.464 0.845 -2.402", "Ag -1.464 0.845 2.402", "Ag -2.907 -1.678 -2.388", "Ag -2.907 -1.678 2.388", "Ag 2.907 -1.678 -2.388", "Ag 2.907 -1.678 2.388", "Ag 0.000 3.357 -2.388", "Ag 0.000 3.357 2.388", "Ag -4.354 -2.514 0.000", "Ag 0.000 5.028 0.000", "Ag 4.354 -2.514 0.000", "Ag 1.452 -4.196 -2.386", "Ag 1.452 -4.196 2.386", "Ag -2.908 3.356 -2.386", "Ag -2.908 3.356 2.386", "Ag -1.451 -0.838 -4.764", "Ag -1.451 -0.838 4.764", "Ag 1.451 -0.838 -4.764", "Ag 1.451 -0.838 4.764"], "at_the_reference": ["In 0.000 0.000 0.000", "Ag 1.463 2.534 0.000", "Ag 2.927 0.000 0.000", "Ag -1.463 -2.534 0.000", "Ag 1.463 -2.534 0.000", "Ag -2.927 0.000 0.000", "Ag -1.463 2.534 0.000", "Ag 1.464 0.845 -2.400", "Ag -1.464 -0.845 2.401", "Ag 1.464 -0.845 2.401", "Ag 0.000 -1.690 -2.400", "Ag 0.000 1.690 2.401", "Ag -1.464 0.845 -2.400", "Ag 2.907 1.678 2.386", "Ag -2.907 -1.678 -2.385", "Ag 0.000 -3.356 2.386", "Ag 2.907 -1.678 -2.385", "Ag -2.907 1.678 2.386", "Ag 0.000 3.356 -2.385", "Ag 4.355 2.515 0.000", "Ag 0.000 -5.029 0.000", "Ag -4.355 2.515 0.000", "Ag 2.907 -3.355 2.381", "Ag 1.452 -4.196 -2.381", "Ag -1.452 4.195 2.381", "Ag -2.908 3.355 -2.381", "Ag 1.452 0.838 4.762", "Ag 0.000 -1.676 4.762", "Ag -1.452 0.838 4.762", "Ag -1.452 -0.838 -4.762"]}, "run_times": ["r²SCAN relaxation of the perfect crystal, in VASP (1 atoms): 360 s on 16 vCPUs (AMD EPYC).", "r²SCAN relaxation of a fault, with single points of it and of the perfect crystal, in VASP (14 atoms): 1,988 s on 32 vCPUs (AMD EPYC).", "a search of a guest's sites and forms on the learned potential PET-MAD (168 atoms): 50 s on 16 vCPUs (AMD EPYC).", "r²SCAN runs of the wide cell without a guest, in VASP, 2 runs (168 atoms): 3,775 to 20,328 s each on 32 vCPUs (AMD EPYC, Intel Xeon).", "r²SCAN relaxation and single point of a guest at one site, in VASP, 4 runs (168 atoms): 10,294 to 14,638 s each on 32 vCPUs (AMD EPYC).", "PBEsol search for the perfect crystal's volume, in VASP (1 atoms): 79 s on 16 vCPUs (AMD EPYC).", "PBEsol single points on r²SCAN's structures, in VASP, 3 runs (168 atoms): 5,721 to 6,480 s each on 32 vCPUs (AMD EPYC).", "RPBE search for the perfect crystal's volume, in VASP (1 atoms): 108 s on 16 vCPUs (AMD EPYC).", "RPBE single points on r²SCAN's structures, in VASP, 3 runs (168 atoms): 5,216 to 7,193 s each on 32 vCPUs (AMD EPYC, Intel Xeon)."]}